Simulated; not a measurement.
{"formula": "MgHfPd3", "space_group": "Cm", "property": "orbital make-up of the electronic states", "method": {"name": "r²SCAN, with Löwdin's projections of the states", "program": "our DFT code", "known_error": "In our tests on 61 crystals, our DFT code and VASP agreed within 0.05 eV on a centre and 1 point on a share nine times in ten, but another choice of orbitals often changes a share by 10 to 60% of itself, and typically moves a centre by 0.1 eV, or by 0.3 for an early metal's d and 0.7 for a metal's p."}, "notes": ["Our DFT code projects the states on free atoms' orbitals, made orthogonal by Löwdin's method, and our own script averages over energy, so counts and shares are approximate.", "A shell's centre is the mean energy of the middle 80% of its filled states, over all its element's atoms, and its marks are the means around their 10% and 90% points. Its count includes its share of the bonds, so a formally empty shell has one too.", "Energies are from the Fermi level, and states are counted down to −12 eV, or −17 for Hf 5d. A shell may have gaps between its marks, so its centre is a mean and needn't be a level. Weight in a distant band can pull a mark far out, and the centre too.", "Densities of states are of both spins, and are converged to about 5%, except beside narrow peaks and in dips. Those at the Fermi level are averaged over about 0.1 eV, so beside a steep edge they take in its tail.", "These states are calculated without spin–orbit coupling, which would split Hf 5d."], "caution": "Some of these results are doubtful; see the notes after them.", "structure": {"cell": {"a": 9.037, "b": 3.844, "c": 6.321, "beta": 131.73}, "sites": [["Mg", "2a", 0, 0, 0], ["Hf", "2a", 0.1481, 0, 0.5781], ["Pd", "2a", 0.374, 0, 0.1695], ["Pd", "2a", 0.5671, 0, 0.7865], ["Pd", "2a", 0.7687, 0, 0.3991]], "relaxed_in": "r²SCAN", "starting_structure": "a calculated one from the Alexandria database"}, "values": {"filled_shells": {"Hf 5d": {"electrons_per_atom": 2.9, "centre_eV": -2.7, "lower_mark_eV": -4.9, "upper_mark_eV": -0.3}, "Pd 4d": {"electrons_per_atom": 9.4, "centre_eV": -3.21, "lower_mark_eV": -4.7, "upper_mark_eV": -1.7}}, "states_at_the_fermi_level_per_eV_per_atom": 0.49, "mean_states_per_eV_per_atom_in_ranges_from_the_fermi_level": {"−1.5 to 0 eV": 0.53, "−0.3 to 0 eV": 0.46, "0 to 0.3 eV": 0.46, "0 to 1.5 eV": 0.28}, "shares_at_the_fermi_level_percent": {"Hf 5d": 40, "Pd 4d": 20, "the rest": 40}, "states_at_the_fermi_level_per_eV_per_atom_of_its_element": {"Hf 5d": 0.99, "Pd 4d": 0.16}}, "ground_state": {"method": "r²SCAN", "program": "our DFT code", "energy_above_hull_meV_per_atom": 95, "magnetic_order": "none"}, "notes_on_the_results": {"notes": ["Within 1.5 eV of the Fermi level the density of states, per eV and atom and averaged over about 0.1 eV, is highest (0.77) at the lower end of that range. Within 1.5 eV of the Fermi level it is lowest (0.19) at +0.95 eV.", "The rest of the states lies in shells that aren't named, such as most elements' outer s, or in no orbital, as between the atoms. At the Fermi level it is so large that the named shells are a poor description. Most metals' empty p shells aren't projected on, so their neighbours' counts and shares take in part of that weight."]}, "run_times": {"this_property": ["Our DFT code, r²SCAN single point with density of states (5 atoms, 11×11×11 k-mesh, 20×20×20 k-mesh for the density of states): 65 s on 16 vCPUs (AMD EPYC)."]}}